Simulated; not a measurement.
{"formula": "Cs2Bi8Se13", "space_group": "P2_1/m", "property": "Bader charges", "method": {"name": "r²SCAN+rVV10, with Bader's analysis of the density", "program": "our DFT code", "known_error": "In our tests on over 100 crystals, our DFT code's and VASP's mean charges of an element differed by 0.01 e in the median, and by about 0.3 e at most, in perchlorates, where our DFT code's match a calculation with all the electrons."}, "notes": ["Sites are numbered by element in the order of the structure's list, and are given only where an element's atoms differ by 0.05 e or more.", "A Bader charge is not an oxidation state: in a salt it's usually smaller, and in an alloy it also counts how the atoms share the space.", "Our own script averages the atoms' charges, and gives any maximum of the density on a bond between two like atoms of a non-metal or metalloid to those atoms.", "The values leave out spin–orbit coupling.", "The remaining notes are on the crystal's structure and ground state.", "The ground state's band edges weren't searched for again with spin–orbit coupling, so its gap with that may be too wide. The ground state's two gaps alone don't show whether spin–orbit coupling has inverted the bands.", "Without spin–orbit coupling, the gap in r²SCAN+rVV10 of a compound of Pb, Bi or Po can be far wider than the real one, as it is in PbTe and Bi₂Te₃.", "With spin–orbit coupling a gap in r²SCAN+rVV10 is usually too narrow, unless the bands are inverted, so it needn't be nearer the real one than the gap without."], "structure": {"cell": {"a": 13.819, "b": 4.163, "c": 25.091, "beta": 96.81}, "sites": [["Cs", "2e", 0.0792, 0.25, 0.1182], ["Cs", "2e", 0.7768, 0.25, 0.6391], ["Bi", "2e", 0.0761, 0.25, 0.5634], ["Bi", "2e", 0.3109, 0.25, 0.8301], ["Bi", "2e", 0.4508, 0.25, 0.5595], ["Bi", "2e", 0.4522, 0.25, 0.0704], ["Bi", "2e", 0.6252, 0.25, 0.7872], ["Bi", "2e", 0.6159, 0.25, 0.3084], ["Bi", "2e", 0.7741, 0.25, 0.0327], ["Bi", "2e", 0.9313, 0.25, 0.2674], ["Se", "2e", 0.0089, 0.25, 0.3721], ["Se", "2e", 0.0967, 0.25, 0.9765], ["Se", "2e", 0.243, 0.25, 0.7192], ["Se", "2e", 0.2549, 0.25, 0.2359], ["Se", "2e", 0.3982, 0.25, 0.9509], ["Se", "2e", 0.4, 0.25, 0.45], ["Se", "2e", 0.5276, 0.25, 0.6806], ["Se", "2e", 0.5349, 0.25, 0.1825], ["Se", "2e", 0.6872, 0.25, 0.9122], ["Se", "2e", 0.6905, 0.25, 0.4148], ["Se", "2e", 0.8205, 0.25, 0.1463], ["Se", "2e", 0.8904, 0.25, 0.514], ["Se", "2e", 0.9531, 0.25, 0.7616]], "relaxed_in": "r²SCAN+rVV10", "starting_structure": "a calculated one from the Materials Project"}, "values": {"mean_charges_e": {"Cs": 0.8, "Bi": 1.11, "Se": -0.81}, "charges_of_unlike_sites_e": {"Bi1": 1.13, "Bi2": 1.13, "Bi3": 1.15, "Bi4": 1.14, "Bi5": 1.08, "Bi6": 1.11, "Bi7": 1.09, "Bi8": 1.06, "Se1": -0.82, "Se2": -0.8, "Se3": -0.82, "Se4": -0.77, "Se5": -0.89, "Se6": -0.81, "Se7": -0.81, "Se8": -0.88, "Se9": -0.85, "Se10": -0.75, "Se11": -0.78, "Se12": -0.72, "Se13": -0.79}, "mean_basin_volumes_Å3": {"Cs": 37.4, "Bi": 24.7, "Se": 34.1}}, "ground_state": {"method": "r²SCAN+rVV10", "program": "our DFT code", "energy_above_hull_meV_per_atom": 2, "magnetic_order": "none"}, "run_times": {"this_property": ["Our DFT code, r²SCAN+rVV10 single point with Bader charges (46 atoms, 30 k-points): 3.4 min on 16 vCPUs (Intel Xeon)."]}}